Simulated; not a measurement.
{"formula": "Y3Ge6N11", "space_group": "P4bm", "property": "lattice thermal conductivity", "of": {"temperature_K": 300}, "method": {"name": "harmonic phonons by finite displacements in r²SCAN", "program": "Our DFT code for the forces and phonopy 4.13 for the interpolation, with our own scripts for the force constants and sums", "known_error": "In our tests of r²SCAN, 11 of 136 crystals with a measured structure had an imaginary mode, and in 7 crystals whose lowest mode was at 20i to 73i cm⁻¹, VASP's lay within 9 cm⁻¹ of it."}, "notes": ["The remaining notes are on the crystal's structure and ground state.", "The gap in r²SCAN is typically 20 to 30% too narrow, by our tests."], "caution": "Some of these results are doubtful; see the notes after them.", "structure": {"cell": {"a": 10.261, "c": 5.107}, "sites": [["Y", "2a", 0, 0, 0], ["Y", "4c", 0.1824, 0.6824, 0.0075], ["Ge", "4c", 0.379, 0.879, 0.0792], ["Ge", "8d", 0.0799, 0.2071, 0.5624], ["N", "2b", 0.5, 0, 0.1345], ["N", "4c", 0.3506, 0.8506, 0.726], ["N", "8d", 0.0795, 0.8165, 0.7082], ["N", "8d", 0.0857, 0.2123, 0.2026]], "relaxed_in": "r²SCAN", "starting_structure": "a calculated one from the Materials Project"}, "values": {"conductivity_W_per_m_K": null}, "ground_state": {"method": "r²SCAN", "program": "our DFT code", "energy_above_hull_meV_per_atom": 34, "magnetic_order": "none"}, "notes_on_the_results": {"notes": ["No conductivity was calculated, since the Boltzmann equation needs every phonon to be real.", "There are imaginary modes at 6 of the 6 wavevectors that were calculated. The lowest calculated mode is 153i cm⁻¹ at A. It has 90% of its kinetic energy on N, and moves the atoms mostly perpendicular to c. N moves furthest. So the crystal would distort at 0 K, unless zero-point motion prevents it. Heat can make such a structure stable, which harmonic phonons can't show."]}, "run_times": {"this_property": ["Our DFT code, r²SCAN single point (40 atoms, 32 k-points): 47 s on 4 vCPUs (AMD EPYC).", "Our DFT code, r²SCAN single point, 145 runs: from 11 s (40 atoms, 32 k-points) to 58 s (80 atoms, 16 k-points) on 16 vCPUs (AMD EPYC), summing to 87 min.", "Our DFT code, r²SCAN DFPT permittivity and Born charges with their ground state (40 atoms, 24 k-points, further k-points of its own for the field's response): 5 s on one H100 GPU.", "phonopy, phonon spectrum and thermal properties from given force constants (40 atoms): 7 s on 4 vCPUs (AMD EPYC).", "phonopy, phonon density of states from given force constants (40 atoms): 3 s on 4 vCPUs (AMD EPYC).", "Together these used 23 vCPU-hours and 5 s of an H100."]}}